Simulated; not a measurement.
{"formula": "MgAl2O4", "space_group": "Fd-3m", "property": "a dopant's or impurity's charge states, levels and formation energy", "of": {"defect": "interstitial Fe"}, "series": ["Guests between the atoms in MgAl2O4 (Fd-3m)", "Fe between the atoms in different crystals"], "results": {"r²SCAN": {"method": {"name": "r²SCAN supercell at one k-point, searched from several starting structures in PBEsol, with more supplied afterwards, corrected for its size, and set against HSE06's band edges, with the energies of the states that are stable or nearly so from a larger supercell of 182 atoms", "program": "VASP 6.6.1 for the supercells and the alignment of the band edges, and our DFT code for the host's permittivities, gap in HSE06 and competing phases, with our own scripts for the search, the relaxations and the size correction", "known_error": "As it's run here, against 10 measured levels of interstitials (all in Si or Ge), this method was 0.08 eV off on average, or 7% of the gap (18% at worst), where guessing mid-gap is 27% off. Any that it didn't find in the gap (2) count as at its edge. That passed our mark. The tests of the method as it's run here weren't blind: the calculation, and our rules for which values count, were refined after results on those cases had been seen, though nothing was fitted to them. Formation energies were checked only for 8 interstitial 3d metals in Si, and were 0.43 eV (16%) from measured ones on average, and mostly too low.", "formation_energies": "They are VASP's, all lowered by 0.09 eV, which is our DFT code's difference from it on single points at a charge of +2, each with its own elements. That is because VASP's PAW files here are lighter. At a charge of +4 the shifted energy still lies about 0.25 eV above our DFT code's."}, "values": {"host_band_gap_in_HSE06_eV": 7.18, "stable_charges": [4, 3, 2, 1, 0, -1], "transition_levels": [{"charges": "+4/+3", "above_valence_band_eV": 0.85, "below_conduction_band_eV": 6.34}, {"charges": "+3/+2", "above_valence_band_eV": 2.45, "below_conduction_band_eV": 4.73}, {"charges": "+2/+1", "above_valence_band_eV": 4.77, "below_conduction_band_eV": 2.41}, {"charges": "+1/0", "above_valence_band_eV": 6.23, "below_conduction_band_eV": 0.96}, {"charges": "0/-1", "above_valence_band_eV": 6.7, "below_conduction_band_eV": 0.49}], "formation_energy_with_fermi_level_at_valence_band_top_eV": {"+5": -4.97, "+4": -5.95, "+3": -5.11, "+2": -2.65, "+1": 2.12, "0": 8.34, "-1": 15.04, "-2": 22.79}, "formation_energy_with_fermi_level_in_mid_gap_eV": 4.53, "growth_for_these_energies": {"favours_the_defect": "most", "chemical_potentials_from_elements_at_0_K_eV": {"Fe": 0.0}, "in_equilibrium_with": ["elemental Fe"]}, "unpaired_electrons": {"+4": 2, "+3": 5, "+2": 4, "+1": 3, "0": 2, "-1": 1}, "capture_of_a_carrier": {"charge_before": 3, "captures": "electron", "zero_phonon_line_eV": 4.73, "relaxation_energy_eV": 1.19, "mean_phonon_energy_meV": null, "huang_rhys_factor": null, "classical_barrier_to_nonradiative_capture_eV": null, "emission_peak_if_radiative_eV": 3.54, "emission_width_at_300_K_eV": null}}, "bader_charges": {"method": "Bader's partition of r²SCAN's density in our DFT code, on VASP's structures and spins, in units of e. They are usually much smaller than formal charges.", "by_the_cell's_charge": {"+4": {"guest": 1.83, "nearest_neighbours": [{"element": "O", "count": 6, "mean_charge": -1.47, "in_the_perfect_crystal": -1.73}]}, "+3": {"guest": 1.76, "nearest_neighbours": [{"element": "O", "count": 4, "mean_charge": -1.55, "in_the_perfect_crystal": -1.73}]}, "+2": {"guest": 1.32, "nearest_neighbours": [{"element": "O", "count": 5, "mean_charge": -1.66, "in_the_perfect_crystal": -1.73}]}, "+1": {"guest": 0.72, "nearest_neighbours": [{"element": "Mg", "count": 2, "mean_charge": 1.73, "in_the_perfect_crystal": 1.75}, {"element": "O", "count": 5, "mean_charge": -1.7, "in_the_perfect_crystal": -1.73}]}, "0": {"guest": -0.1, "nearest_neighbours": [{"element": "Al", "count": 1, "mean_charge": 2.48, "in_the_perfect_crystal": 2.59}, {"element": "O", "count": 4, "mean_charge": -1.66, "in_the_perfect_crystal": -1.73}]}, "−1": {"guest": -0.68, "nearest_neighbours": [{"element": "Mg", "count": 1, "mean_charge": 1.72, "in_the_perfect_crystal": 1.75}, {"element": "Al", "count": 1, "mean_charge": 2.39, "in_the_perfect_crystal": 2.59}, {"element": "O", "count": 4, "mean_charge": -1.67, "in_the_perfect_crystal": -1.73}]}}}, "second_code": {"method": "Our DFT code repeated the stable states in r²SCAN as single points on VASP's structures and spins, with its own PAW files and its own energies of the elements. It then searched each for a lower electronic state, with the spin free and the atoms held. The structures, the band edges, any change in a larger supercell and any hydrogen-like estimate are taken from the first calculation, so those aren't checked.", "levels_above_valence_band": {"(+4/+3)": {"VASP_eV": 0.85, "dft_eV": 1.02, "difference_as_percent_of_the_gap": 2.4}, "(+3/+2)": {"VASP_eV": 2.45, "dft_eV": 2.53, "difference_as_percent_of_the_gap": 1.1}, "(+2/+1)": {"VASP_eV": 4.77, "dft_eV": 4.79, "difference_as_percent_of_the_gap": 0.2}, "(+1/0)": {"VASP_eV": 6.23, "dft_eV": 6.22, "difference_as_percent_of_the_gap": -0.2}, "(0/−1)": {"VASP_eV": 6.7, "dft_eV": 6.73, "difference_as_percent_of_the_gap": 0.4}}, "formation_energy_from_the_elements_in_mid_gap": {"VASP_eV": 4.62, "dft_eV": 4.53, "difference_as_percent": -2.0}, "search_by_charge": {"+4": "It found no state more than 0.05 eV lower.", "+3": "It found no state more than 0.05 eV lower.", "+2": "It found no state more than 0.05 eV lower.", "+1": "It found no state more than 0.05 eV lower.", "0": "It found no state more than 0.05 eV lower.", "−1": "It found no state more than 0.05 eV lower."}}}, "HSE06": {"method": {"name": "HSE06 supercell at one k-point, with the atoms relaxed from where r²SCAN left them after a search in PBEsol, and also from where the other hybrid did, and from the structures that were supplied afterwards, and corrected for its size, with r²SCAN's changes of energy in a larger supercell of 182 atoms", "program": "Our DFT code, after the semilocal runs in VASP 6.6.1, with our own scripts for the search, the relaxations and the size correction", "known_error": "As it's run here, against 9 measured levels of interstitials (all in Si or Ge), this method was 0.13 eV off on average, or 12% of the gap (28% at worst), where guessing mid-gap is 26% off. Any that it didn't find in the gap (2) count as at its edge. That missed our pass mark, since it lacked over a fifth of the levels. It gave no value for 1 more. The tests of the method as it's run here weren't blind: the calculation, and our rules for which values count, were refined after results on those cases had been seen, though nothing was fitted to them."}, "values": {"host_band_gap_eV": 7.18, "stable_charges": [4, 3, 2, 1, 0, -1], "transition_levels": [{"charges": "+4/+3", "above_valence_band_eV": 0.34, "below_conduction_band_eV": 6.84}, {"charges": "+3/+2", "above_valence_band_eV": 2.14, "below_conduction_band_eV": 5.04}, {"charges": "+2/+1", "above_valence_band_eV": 4.82, "below_conduction_band_eV": 2.36}, {"charges": "+1/0", "above_valence_band_eV": 6.58, "below_conduction_band_eV": 0.6}, {"charges": "0/-1", "above_valence_band_eV": 6.84, "below_conduction_band_eV": 0.34}], "capture_of_a_carrier": {"charge_before": 1, "captures": "hole", "zero_phonon_line_eV": 4.82, "relaxation_energy_eV": 1.21, "mean_phonon_energy_meV": 87, "huang_rhys_factor": 13.9, "classical_barrier_to_nonradiative_capture_eV": 2.69, "emission_peak_if_radiative_eV": 3.61, "emission_width_at_300_K_eV": 0.79}}}, "DD-RSH-CAM": {"method": {"name": "DD-RSH-CAM supercell at one k-point, with the atoms relaxed from where r²SCAN left them after a search in PBEsol, and also from where the other hybrid did, and from the structures that were supplied afterwards, and corrected for its size, with r²SCAN's changes of energy in a larger supercell of 182 atoms", "program": "Our DFT code, after the semilocal runs in VASP 6.6.1, with our own scripts for the search, the relaxations and the size correction", "known_error": "As it's run here, against 9 measured levels of interstitials (all in Si or Ge), this method was 0.23 eV off on average, or 20% of the gap (54% at worst), and mostly too high, where guessing mid-gap is 26% off. Any that it didn't find in the gap (2) count as at its edge. That missed our pass mark, since it lacked over a fifth of the levels. It gave no value for 1 more. The tests of the method as it's run here weren't blind: the calculation, and our rules for which values count, were refined after results on those cases had been seen, though nothing was fitted to them."}, "values": {"host_band_gap_eV": 9.23, "stable_charges": [4, 3, 2, 1, -1, -2], "transition_levels": [{"charges": "+4/+3", "above_valence_band_eV": 0.8, "below_conduction_band_eV": 8.43}, {"charges": "+3/+2", "above_valence_band_eV": 3.78, "below_conduction_band_eV": 5.46}, {"charges": "+2/+1", "above_valence_band_eV": 7.17, "below_conduction_band_eV": 2.07}, {"charges": "+1/-1", "above_valence_band_eV": 8.52, "below_conduction_band_eV": 0.71}, {"charges": "-1/-2", "above_valence_band_eV": 9.02, "below_conduction_band_eV": 0.21}], "capture_of_a_carrier": {"charge_before": 3, "captures": "electron", "zero_phonon_line_eV": 5.46, "relaxation_energy_eV": 1.51, "mean_phonon_energy_meV": null, "huang_rhys_factor": null, "classical_barrier_to_nonradiative_capture_eV": null, "emission_peak_if_radiative_eV": 3.94, "emission_width_at_300_K_eV": null}}}}, "agreement": "The functionals r²SCAN, HSE06 and DD-RSH-CAM agree that this defect can turn positive (a donor level) or negative (an acceptor level), but not on its charges: in r²SCAN and HSE06 it is stable at a charge of +4, +3, +2, +1, 0 and −1; in DD-RSH-CAM at +4, +3, +2, +1, −1 and −2. A level counts here however deep it is, and needn't dope the crystal. Of the levels that can be compared, (+2/+1) differs most: r²SCAN, HSE06 and DD-RSH-CAM put it 66%, 67% and 78% of the way up their gaps, and differ by 12% of the gap. These results aren't independent: they share the structures that were supplied, the hybrids otherwise start from r²SCAN's structures and spins, or from each other's, and try no other charge, and r²SCAN takes HSE06's band edges. At a charge of +3 the two hybrids ended in different structures. Each tried the other's only where its notes say so, and no value of r²SCAN's comes from either. At a charge of +4 their spins differ, with a net moment of 2 μB in r²SCAN, 2 μB in HSE06 and 4 μB in DD-RSH-CAM. At a charge of −1 their spins differ, with a net moment of 1 μB in r²SCAN, 1 μB in HSE06 and 3 μB in DD-RSH-CAM. At a charge of −2 their spins differ, with a net moment of 0 μB in r²SCAN, 2 μB in HSE06 and 2 μB in DD-RSH-CAM.", "formation_energy_from_the_elements_in_mid_gap": {"about": "The guest comes from its element at 0 K, and any atom that it replaces returns to its own, so no compound limits their chemical potentials. The Fermi level is in the middle of HSE06's gap, and each method has its own lowest charge there. The elements have r²SCAN's structures and magnetic orders in each method, but for weak moments and moves worth under 0.05 eV, and any change that r²SCAN found in a larger supercell is added in each. Unless it's noted otherwise, the r²SCAN and rev-vdW-DF2 values are VASP's, shifted by our DFT code's difference from it on single points in r²SCAN. The HSE06 value comes from the same code and supercells as its levels, with no dispersion forces. The rev-vdW-DF2 value comes from single points in VASP on r²SCAN's structures and spins, at each charge within 0.5 eV of the lowest in r²SCAN. HSE06's and rev-vdW-DF2's formation energies haven't been checked against measurements. HSE06's value rests on elemental Fe, and a hybrid is poorly suited to a magnetic metal.", "r²SCAN": {"program": "VASP, shifted towards our DFT code", "charge": 2, "energy_eV": 4.53}, "HSE06": {"program": "our DFT code", "charge": 2, "energy_eV": 3.77, "by_charge_with_fermi_level_at_valence_band_top_eV": {"+4": -5.89, "+3": -5.55, "+2": -3.41, "+1": 1.42, "0": 8.0, "−1": 14.84}}, "rev-vdW-DF2": {"program": "VASP, shifted towards our DFT code", "charge": 2, "energy_eV": 5.18}, "agreement": {"on_the_sign": "they agree", "spread_eV": 1.41, "spread_as_percent_of_the_mean_size": 31}}, "explaining_quantities": {"about": "These are for the first supercell, and the charges that came out stable, except those whose energy is only an estimate. Each functional relaxes from the last one's structure, and stops once it's predicted to gain under 8 meV more (16 in r²SCAN, after its first step), so distances may be a few hundredths of an Å off its own minimum, or still the last one's. One k-point can split bonds that should be equal, by as much as 6% for a soft centre in a narrow gap, and so a splitting of that size doesn't show a real distortion. A guest's move off its site may be false too. Orbitals are Kohn–Sham ones at the supercell's one k-point, which misses the band edges, and count from that functional's own valence-band top with no correction for the cell's charge, so they aren't transition levels. The nearest atoms needn't all be bonded.", "host_band_edges_on_r²SCAN's_structure_with_the_mean_potentials_aligned": {"r²SCAN": {"valence_band_top_eV": 0.0, "conduction_band_bottom_eV": 6.2}, "HSE06": {"valence_band_top_eV": -0.86, "conduction_band_bottom_eV": 6.32}}, "host_static_permittivity_in_r²SCAN_principal_values": [8.0, 8.0, 8.0], "r²SCAN": {"moments_and_shares": "within VASP's atomic spheres", "by_charge": {"+4": {"nearest_atoms_Å": {"O": [1.88, 1.88, 1.89, 1.9, 1.9, 1.98]}, "largest_move_of_a_host_atom_Å": 4.66, "the_cell's_moment_μB": 2, "moment_on_the_guest_μB": 1.92, "highest_filled_orbital": {"eV": 0.89, "percent_on_the_guest": 82}, "lowest_empty_orbital": {"eV": 2.02, "percent_on_the_guest": 85}}, "+3": {"nearest_atoms_Å": {"O": [1.79, 1.91, 1.91, 1.92]}, "largest_move_of_a_host_atom_Å": 2.18, "the_cell's_moment_μB": 5, "moment_on_the_guest_μB": 4.02, "highest_filled_orbital": {"eV": 0.09, "percent_on_the_guest": 14}, "lowest_empty_orbital": {"eV": 2.41, "percent_on_the_guest": 90}}, "+2": {"nearest_atoms_Å": {"O": [1.87, 2.01, 2.02, 2.22, 2.23]}, "largest_move_of_a_host_atom_Å": 1.39, "the_cell's_moment_μB": 4, "moment_on_the_guest_μB": 3.54, "highest_filled_orbital": {"eV": 2.62, "percent_on_the_guest": 90}, "lowest_empty_orbital": {"eV": 4.26, "percent_on_the_guest": 92}}, "+1": {"nearest_atoms_Å": {"O": [1.94, 2.06, 2.07, 2.31, 2.33], "Mg": [2.29, 2.36]}, "largest_move_of_a_host_atom_Å": 1.3, "the_cell's_moment_μB": 3, "moment_on_the_guest_μB": 2.79, "highest_filled_orbital": {"eV": 5.1, "percent_on_the_guest": 94}, "lowest_empty_orbital": {"eV": 6.63, "percent_on_the_guest": 95}}, "0": {"nearest_atoms_Å": {"O": [1.8, 2.13, 2.16, 2.18], "Al": [2.1], "Mg": [2.25]}, "largest_move_of_a_host_atom_Å": 0.69, "the_cell's_moment_μB": 2, "moment_on_the_guest_μB": 1.91, "highest_filled_orbital": {"eV": 4.52, "percent_on_the_guest": 93}, "lowest_empty_orbital": {"eV": 6.35, "percent_on_the_guest": 79}}, "-1": {"nearest_atoms_Å": {"O": [1.93, 2.05, 2.22, 2.26], "Al": [2.08], "Mg": [2.27]}, "largest_move_of_a_host_atom_Å": 0.7, "the_cell's_moment_μB": 1, "moment_on_the_guest_μB": 1.08, "highest_filled_orbital": {"eV": 5.23, "percent_on_the_guest": 85}, "lowest_empty_orbital": {"eV": 6.86, "percent_on_the_guest": 25}}}}, "HSE06": {"moments_and_shares": "Hirshfeld's and Voronoi's, in our DFT code", "by_charge": {"+4": {"nearest_atoms_Å": {"O": [1.86, 1.87, 1.87, 1.88, 1.88, 1.96]}, "largest_move_of_a_host_atom_Å": 4.67, "the_cell's_moment_μB": 2, "moment_on_the_guest_μB": 1.98, "highest_filled_orbital": {"eV": 0.03, "percent_on_the_guest": 47}, "lowest_empty_orbital": {"eV": 3.95, "percent_on_the_guest": 52}}, "+3": {"nearest_atoms_Å": {"O": [1.78, 1.9, 1.9, 1.91]}, "largest_move_of_a_host_atom_Å": 2.2, "the_cell's_moment_μB": 5, "moment_on_the_guest_μB": 4.13, "highest_filled_orbital": {"eV": 0.03, "percent_on_the_guest": 4}, "lowest_empty_orbital": {"eV": 4.27, "percent_on_the_guest": 84}}, "+2": {"nearest_atoms_Å": {"O": [1.87, 2.01, 2.02, 2.2, 2.22]}, "largest_move_of_a_host_atom_Å": 1.4, "the_cell's_moment_μB": 4, "moment_on_the_guest_μB": 3.53, "highest_filled_orbital": {"eV": 1.94, "percent_on_the_guest": 80}, "lowest_empty_orbital": {"eV": 6.36, "percent_on_the_guest": 82}}, "+1": {"nearest_atoms_Å": {"O": [1.94, 2.06, 2.07, 2.3, 2.32], "Mg": [2.3, 2.36]}, "largest_move_of_a_host_atom_Å": 1.3, "the_cell's_moment_μB": 3, "moment_on_the_guest_μB": 2.73, "highest_filled_orbital": {"eV": 4.77, "percent_on_the_guest": 84}, "lowest_empty_orbital": {"eV": 7.87, "percent_on_the_guest": 2}}, "0": {"nearest_atoms_Å": {"O": [1.79, 2.12, 2.16, 2.18], "Al": [2.11]}, "largest_move_of_a_host_atom_Å": 0.67, "the_cell's_moment_μB": 2, "moment_on_the_guest_μB": 1.92, "highest_filled_orbital": {"eV": 4.58, "percent_on_the_guest": 72}, "lowest_empty_orbital": {"eV": 7.8, "percent_on_the_guest": 7}}, "-1": {"nearest_atoms_Å": {"O": [1.91, 2.02, 2.24, 2.26], "Al": [2.08], "Mg": [2.29]}, "largest_move_of_a_host_atom_Å": 0.67, "the_cell's_moment_μB": 1, "moment_on_the_guest_μB": 1.09, "highest_filled_orbital": {"eV": 5.21, "percent_on_the_guest": 67}, "lowest_empty_orbital": {"eV": 7.93, "percent_on_the_guest": 8}}}}, "DD-RSH-CAM": {"moments_and_shares": "Hirshfeld's and Voronoi's, in our DFT code", "by_charge": {"+4": {"nearest_atoms_Å": {"O": [1.89, 1.96, 1.97, 1.97, 2.04, 2.1]}, "largest_move_of_a_host_atom_Å": 4.63, "the_cell's_moment_μB": 4, "moment_on_the_guest_μB": 4.33, "highest_filled_orbital": {"eV": 0.12, "percent_on_the_guest": 10}, "lowest_empty_orbital": {"eV": 4.27, "percent_on_the_guest": 7}}, "+3": {"nearest_atoms_Å": {"O": [1.93, 1.94, 1.99, 2.0, 2.12, 2.16]}, "largest_move_of_a_host_atom_Å": 1.29, "the_cell's_moment_μB": 5, "moment_on_the_guest_μB": 4.39, "highest_filled_orbital": {"eV": 0.04, "percent_on_the_guest": 2}, "lowest_empty_orbital": {"eV": 8.0, "percent_on_the_guest": 81}}, "+2": {"nearest_atoms_Å": {"O": [1.91, 2.02, 2.03, 2.19, 2.2], "Mg": [2.39]}, "largest_move_of_a_host_atom_Å": 1.4, "the_cell's_moment_μB": 4, "moment_on_the_guest_μB": 3.65, "highest_filled_orbital": {"eV": 1.53, "percent_on_the_guest": 77}, "lowest_empty_orbital": {"eV": 9.92, "percent_on_the_guest": 2}}, "+1": {"nearest_atoms_Å": {"O": [1.97, 2.08, 2.08, 2.28, 2.3], "Mg": [2.31, 2.34]}, "largest_move_of_a_host_atom_Å": 1.28, "the_cell's_moment_μB": 3, "moment_on_the_guest_μB": 2.81, "highest_filled_orbital": {"eV": 4.87, "percent_on_the_guest": 84}, "lowest_empty_orbital": {"eV": 10.01, "percent_on_the_guest": 2}}, "-1": {"nearest_atoms_Å": {"O": [2.09, 2.14, 2.14, 2.27], "Al": [2.24, 2.45], "Mg": [2.32]}, "largest_move_of_a_host_atom_Å": 0.82, "the_cell's_moment_μB": 3, "moment_on_the_guest_μB": 2.8, "highest_filled_orbital": {"eV": 5.95, "percent_on_the_guest": 23}, "lowest_empty_orbital": {"eV": 10.05, "percent_on_the_guest": 8}}, "-2": {"nearest_atoms_Å": {"O": [2.12, 2.18, 2.23, 2.25], "Al": [2.19, 2.56], "Mg": [2.38]}, "largest_move_of_a_host_atom_Å": 1.11, "the_cell's_moment_μB": 2, "moment_on_the_guest_μB": 2.7, "highest_filled_orbital": {"eV": 6.44, "percent_on_the_guest": 21}, "lowest_empty_orbital": {"eV": 9.87, "percent_on_the_guest": 12}}}}}, "structure": {"host": {"relaxed_in": "r²SCAN", "relaxed_by": "our DFT code", "origin_choice": 2, "cell": {"a": 8.085}, "sites": [["Mg", "8a", 0.125, 0.125, 0.125], ["Al", "16d", 0.5, 0.5, 0.5], ["O", "32e", 0.2636, 0.2636, 0.2636]], "starting_structure": "a measured one from the Crystallography Open Database"}, "defect_in_r²SCAN": {"supercell_vectors_Å": [[-8.085, -4.042, 4.042], [-4.042, 4.042, 8.085], [-4.042, 8.085, -4.042]], "the_16_nearest_atoms_from_the_guest_by_charge_Å": {"+4": [["O", -0.12, -1.88, 0.1], ["O", 0.12, 1.87, -0.18], ["O", -1.88, -0.11, 0.09], ["O", 1.89, 0.1, -0.17], ["O", -0.09, -0.12, 1.89], ["O", 0.1, -0.04, -1.98], ["Mg", 0.12, -2.14, -1.77], ["Al", -2.01, -0.02, 2.01], ["Al", 0.08, -2.11, 1.94], ["Al", 2.04, 2.04, -0.06], ["Al", -2.06, -2.05, 0.03], ["Al", 0.0, 2.01, -2.12], ["Al", 2.05, 0.04, -2.09], ["O", -1.88, -1.92, 1.9], ["Mg", -1.0, 3.01, 0.98], ["O", 1.9, 1.89, -1.97]], "+3": [["O", 1.05, -1.08, -0.97], ["O", -1.23, 1.21, -0.82], ["O", -1.22, -0.82, 1.23], ["O", 0.83, 1.18, 1.26], ["Mg", -1.31, 1.3, 1.58], ["O", 0.77, 1.0, -2.89], ["O", -1.03, -0.79, -2.89], ["Al", 0.92, -0.94, -2.89], ["Al", 2.99, -0.93, -0.84], ["Al", -1.13, 1.11, -2.84], ["Al", 0.91, -3.01, -0.84], ["O", 3.01, 1.0, -0.73], ["O", -1.01, -3.05, -0.74], ["O", 3.03, -0.78, 1.06], ["O", 0.76, -3.04, 1.09], ["Al", -1.16, -2.96, 1.12]], "+2": [["O", -0.32, -0.31, 1.81], ["O", 1.94, -0.24, -0.49], ["O", -0.24, 1.94, -0.52], ["O", -2.19, -0.05, -0.3], ["O", -0.07, -2.22, -0.25], ["Mg", -1.3, -1.32, -1.54], ["Mg", 1.7, 1.7, -0.03], ["O", -0.06, -0.08, -2.45], ["Al", -2.21, -0.15, 1.69], ["Al", -0.19, -2.24, 1.72], ["Al", 1.87, -2.22, -0.37], ["Al", -2.21, 1.88, -0.4], ["Al", 1.88, -0.2, -2.45], ["Al", -0.19, 1.87, -2.46], ["O", -2.28, 1.75, 1.5], ["O", 1.72, -2.31, 1.53]], "+1": [["O", -0.36, -0.37, 1.87], ["O", 1.97, -0.31, -0.52], ["O", -0.3, 1.97, -0.54], ["Mg", 1.62, 1.61, -0.01], ["O", -2.29, -0.08, -0.31], ["O", -0.1, -2.31, -0.26], ["Mg", -1.27, -1.29, -1.51], ["O", -0.07, -0.09, -2.53], ["Al", -2.21, -0.19, 1.67], ["Al", -0.22, -2.25, 1.7], ["Al", 1.83, -2.24, -0.37], ["Al", -2.22, 1.85, -0.4], ["Al", 1.86, -0.23, -2.45], ["Al", -0.21, 1.85, -2.46], ["O", -2.31, 1.73, 1.5], ["O", 1.7, -2.33, 1.53]], "0": [["O", 1.27, 0.96, -0.84], ["Al", -1.67, 0.97, -0.83], ["O", -1.58, -1.37, -0.4], ["O", 0.6, -1.42, 1.51], ["O", -1.58, 0.52, 1.41], ["Mg", 2.12, -0.46, 0.58], ["Al", -1.53, -1.38, 1.48], ["Mg", -0.28, -2.21, -1.58], ["Al", 0.78, 0.73, -2.66], ["Mg", -0.3, 1.68, 2.3], ["Al", 0.8, 2.76, -0.61], ["O", -1.22, 0.92, -2.61], ["O", -1.21, 2.73, -0.78], ["O", 0.84, -1.18, -2.81], ["O", 0.85, 2.89, 1.28], ["O", 2.9, -1.44, -0.82]], "-1": [["O", 1.47, 1.04, -0.69], ["O", -1.44, -1.44, -0.21], ["Al", -1.48, 1.12, -0.94], ["O", -1.42, 0.55, 1.62], ["O", 0.81, -1.33, 1.64], ["Mg", 2.17, -0.29, 0.59], ["Al", -1.35, -1.3, 1.62], ["Mg", -0.13, -2.08, -1.49], ["Al", 0.89, 0.77, -2.49], ["Mg", -0.12, 1.74, 2.38], ["Al", 0.94, 2.82, -0.53], ["O", 1.02, -1.12, -2.75], ["O", -1.13, 1.12, -2.72], ["O", -1.06, 2.89, -0.77], ["O", -3.17, 0.72, -0.45], ["O", 0.99, 2.98, 1.36]]}}}, "notes": {"on all the methods": ["Charges from +6 to −2 were calculated, in a supercell of 84 atoms whose images lie 9.9 Å apart. There, at one mean-value k-point, away from Γ, VASP relaxed 156 defect structures with PBEsol, and then, with r²SCAN, the best at each charge that the defect held. A relaxation stops, often at its first step in the second functional, once it is predicted to gain under 4 meV more in the first or 8 meV in the second (16 after its first step), and that gain is counted. One that runs out of steps may have up to 50 meV left. The size correction (after Kumagai and Oba) uses a static permittivity of 8.0. Of the structures in PBEsol, 84 began from random places, at charges of +5, +4, +3, +2, +1, 0 and −1. Where PBEsol left other forms near the best there, the lowest few were relaxed in r²SCAN too. Last, ten in PBEsol began from the best structure of a nearby charge. That stage, with its finds carried to nearby charges, lowered the first supercell's own state by 0.14 eV at 0. Since the first supercell's size can decide between close structures, two more of them, at charges of +4 and +3, were relaxed in r²SCAN in a larger one too. No clearly lower state came of that. After all that, two more structures were supplied, since other runs of ours suggested a lower state or a further stable charge. At +4 and +3 there were two that we had reached by relaxations, at this charge or others, from a starting structure with the guest in a host atom's place and that atom beside it. Each was relaxed in r²SCAN in the first supercell and, if it was sound there, in the larger one, which decides. That lowered r²SCAN's own state by 0.83 eV at +4 and 0.27 eV at +3. Each form that we had reached so was also tried in PBEsol at any nearby charge where it seemed promising, and only the best were supplied. Its best at +6 was so far from stable in PBEsol that it was taken no further.", "But for what was supplied, only its likeliest places and some random ones were calculated, so a lower one may have been missed.", "A guest that takes a host atom's site, and leaves that atom between the others, can count as this defect too, but the search often misses such forms. The values aren't compared with those of the two as separate defects, which may cost less.", "At a charge of +4 it has in effect taken one Al's site in the first supercell, so the atom without a site is the host's.", "Only the nearest neighbours are listed, so longer bonds may be left out.", "Every value leaves out spin–orbit coupling, which in r²SCAN hardly changes the host's gap.", "The host was relaxed with its symmetry kept. On a coarser k-mesh that both codes took, VASP's gap with the supercell's PAW files differs from our DFT code's in HSE06 by −0.018 eV (−0.3%), and in DD-RSH-CAM by −0.079 eV (−0.9%). The conduction-band bottom is set by our DFT code's gap, so depths below it from VASP's cells would change by as much against VASP's own.", "DD-RSH-CAM's share of exact exchange comes from the electronic permittivity in r²SCAN, and wasn't made self-consistent. Fitted to the screening in the random-phase approximation on r²SCAN's bands, its inverse range is 1.50 Å⁻¹.", "The search can still miss a lower structure. In 91 settled defects of a random sample, twelve further random starting structures at each charge that they held lowered the least energy at some Fermi level by over 0.1 eV in 11, in r²SCAN's first supercell. The median of those falls was 0.4 eV (17% of the gap), and the largest 1.9 eV. Counting unstable charges too, 27 of 424 states fell by over 0.1 eV. This record's values include no such further random structures.", "At a charge of 0, the stage with random starts replaced the search's earlier state, for a gain of under 0.5 eV. That earlier state didn't go on to any larger supercell or hybrid, where it could be the lower. ", "To scale any error here, 0.1 eV is 1.4% of this crystal's gap in HSE06. The tests and other runs of ours that the methods' notes cite mostly used earlier builds of the programs."], "on r²SCAN": ["Aligned by the mean electrostatic potential, HSE06's valence-band top lies 0.86 eV below r²SCAN's, and its conduction-band bottom 0.11 eV above r²SCAN's, whose gap is 6.20 eV with the supercell's settings. Unless it is said below, a deep level stays put while those edges move, so its depth changes by that edge's shift.", "With r²SCAN, VASP also relaxed the states that are stable or nearly so in a larger supercell, of 182 atoms whose images lie 12.8 Å apart, and corrected them likewise. That changed their energies by +0.38 eV at +5, −0.32 eV at +4, +0.14 eV at +3, +0.10 eV at +2, +0.02 eV at +1, +0.01 eV at 0 and −0.07 eV at −1. The results include those changes, while the structures and the relaxation that follows a capture are the first cell's. Any other charge takes the change of the nearest one that was repeated. Counting from the valence-band top, the first cell alone gave (+4/+3) at 0.39 eV; (+3/+2) at 2.49 eV; (+2/+1) at 4.85 eV; (+1/0) at 6.24 eV; (0/−1) at 6.77 eV. A still larger cell might move (+4/+3) and the formation energy by up to as much again, either way.", "At a charge of +2, with four unpaired electrons and 91% of the atoms' spin on one Fe, it has 5 O at 1.87 to 2.23 Å, and one Mg atom has moved 1.4 Å away from it. At a charge of +1, with three unpaired electrons and 94% of the atoms' spin on one Fe, it has 5 O at 1.94 to 2.33 Å and 2 Mg at 2.29 to 2.36 Å, and one Mg atom has moved 1.3 Å away from it. At a charge of +3, with five unpaired electrons and 84% of the atoms' spin on one Fe, it has 4 O at 1.79 to 1.92 Å, and one Mg atom has moved 2.2 Å away from it. At a charge of +4, with two unpaired electrons and 94% of the atoms' spin on one Fe, it has 6 O at 1.88 to 1.98 Å, and one Al atom has moved 4.7 Å away from it. At a charge of 0, with two unpaired electrons and 94% of the atoms' spin on one Fe, it has 4 O at 1.80 to 2.18 Å and 1 Al at 2.10 Å.", "At a charge of +3 the defect can capture an electron from the conduction-band bottom, which frees 4.73 eV. The atoms then move, by 12.3 amu^½ Å in mass-weighted distance, and give 1.19 eV to phonons, so the emission peaks at 3.54 eV. Of that relaxation, 0.37 eV is the correction for the cell's size, mostly for the ions' polarisation beyond it. The motion and its forces are only those within the cell. Any error in HSE06's gap passes into these energies. So this capture's relaxation may include a step from one well to another, which one pair of parabolas doesn't describe, and no phonon energy, Huang–Rhys factor, barrier or width is given. This isn't the light of a transition within Fe's own d or f shells, which wasn't calculated. In our tests of an earlier version of this method in GaN, emission peaks were 0.15 to 0.9 eV too low, or 4 to 26% of its gap.", "At a charge of +6 at least one starting structure didn't settle, or moved atoms too far out for this cell, and is left out. Where Fe has a partly filled d or f shell, its levels are less sure, since r²SCAN misplaces such a shell.", "With the Fermi level less than 1.70 eV above the valence-band top its energy is below zero, so it would form until it had pushed the Fermi level back.", "At a charge of +5, where it isn't stable, the last carriers may be the band's own, which only so small a cell holds near the defect. The size correction reaches 5.3 eV in the first supercell, so the energy at a charge of +5, +4 and +3 is less sure. The level (+4/+3) lies inside r²SCAN's own valence band, and would leave the gap if it moved with that edge to HSE06's. Its structure at a charge of −1 isn't described here, and may differ by bonds that are broken or made. HSE06 often makes so wide a gap too narrow, by a few tenths of an eV or, in the widest, by over 2 eV, so levels may lie further from one edge or both than is given, and one just inside the true gap may be missed. The edges' error also passes into the formation energies of charged states, and of those with a shallow or localised carrier.", "The chemical potentials rest on energies at 0 K in r²SCAN, by our DFT code, of the elements, the host and any competing phases, each relaxed within its symmetry and searched for lower magnetic states in small cells. Those phases were picked from lists of known and predicted crystals by earlier calculations and learned potentials' estimates, so one may have been missed. Unmeasured cells that seem to be only the host with a little of the guest weren't counted.", "At a charge of +3 it has in effect taken one Mg's site in the first supercell, so the atom without a site is the host's."], "on HSE06": ["Our DFT code then relaxed the perfect cell and 16 of the defect's structures in HSE06, on the same lattice. The perfect cell's atoms hardly moved. The valence-band top and the gap of 7.18 eV are HSE06's by our DFT code for the crystal's own cell, whose atoms were relaxed likewise, but on a k-mesh and with its symmetry kept. That hardly changed the gap.", "At each structure's end our DFT code searched for a lower electronic state, with the net spin free. The atoms were held in that search, so it can miss a state that is lower only once they have moved. For the states that count it found none more than 0.03 eV lower.", "At a charge of +5 the defect was also relaxed from the structure and spin that it has in DD-RSH-CAM, which gave no clearly lower state that it holds tightly. At a charge of +4 the defect was also relaxed from the structure and spin that it has in DD-RSH-CAM, which gave no clearly lower state that it holds tightly. At a charge of 0 the defect was also relaxed from the structure and spin that it has in DD-RSH-CAM, which gave no clearly lower state that it holds tightly. At a charge of −1 the defect was also relaxed from the structure and spin that it has in DD-RSH-CAM, which gave no clearly lower state that it holds tightly. At a charge of −2 the defect was also relaxed from the structure and spin that it has in DD-RSH-CAM, which gave the state that counts, whose gain on relaxing is from there. Last, this hybrid relaxed the defect straight from each supplied structure. At +4 and +3 that gave the state that counts, whose gain on relaxing is from there.", "With r²SCAN, VASP also relaxed the states that are stable or nearly so in a larger supercell, of 182 atoms whose images lie 12.8 Å apart, and corrected them likewise. That changed their energies by +0.38 eV at +5, −0.32 eV at +4, +0.14 eV at +3, +0.10 eV at +2, +0.02 eV at +1, +0.01 eV at 0 and −0.07 eV at −1. HSE06 wasn't run in that cell, and its energies at those charges are given the same changes. A still larger cell might move a level by up to as much again, either way. Any other charge takes the change of the nearest one that was repeated.", "As the Fermi level rises through the gap, the defect's charge goes from +4 to +3, then +2, then +1, then 0, then −1. (+4/+3) lies 0.34 eV above the valence-band top and 6.84 eV below the conduction-band bottom. (+3/+2) lies 2.14 eV above the valence-band top and 5.04 eV below the conduction-band bottom. (+2/+1) lies 4.82 eV above the valence-band top and 2.36 eV below the conduction-band bottom. (+1/0) lies 6.58 eV above the valence-band top and 0.60 eV below the conduction-band bottom. (0/−1) lies 6.84 eV above the valence-band top and 0.34 eV below the conduction-band bottom.", "Counting from the valence-band top, the study from r²SCAN's energies, in the same gap, has (+4/+3) at 0.85 eV; (+3/+2) at 2.45 eV; (+2/+1) at 4.77 eV; (+1/0) at 6.23 eV; (0/−1) at 6.70 eV.", "At a charge of +2, with four unpaired electrons and 88% of the atoms' spin on one Fe, it has 5 O at 1.87 to 2.22 Å, and one Mg atom has moved 1.4 Å away from it. At a charge of +3, with five unpaired electrons and 83% of the atoms' spin on one Fe, it has 4 O at 1.78 to 1.91 Å, and one Mg atom has moved 2.2 Å away from it. At a charge of +1, with three unpaired electrons and 91% of the atoms' spin on one Fe, it has 5 O at 1.94 to 2.32 Å and 2 Mg at 2.30 to 2.36 Å, and one Mg atom has moved 1.3 Å away from it. At a charge of +4, with two unpaired electrons and 94% of the atoms' spin on one Fe, it has 6 O at 1.86 to 1.96 Å, and one Al atom has moved 4.7 Å away from it. At a charge of 0, with two unpaired electrons and 90% of the atoms' spin on one Fe, it has 4 O at 1.79 to 2.18 Å and 1 Al at 2.11 Å.", "The defect's own relaxation in HSE06 gained 0.05 eV at +5, 0.03 eV at +4, 0.01 eV at +3, 0.01 eV at +2, 0.01 eV at +1, 0.01 eV at 0, 0.03 eV at −1 and 0.10 eV at −2.", "At a charge of +1 the defect can capture a hole from the valence-band top, which frees 4.82 eV. The atoms then move, by 1.2 amu^½ Å in mass-weighted distance, and give 1.21 eV to phonons, so the emission peaks at 3.61 eV. Of that relaxation, 0.49 eV is the correction for the cell's size, mostly for the ions' polarisation beyond it. The motion and its forces are only those within the cell. By the forces that set off that motion, the phonons' mean energy is 87 meV, and so the Huang–Rhys factor is 14. That makes the band 0.77 eV wide at half its height in the cold, and 0.79 eV at 300 K. The two states' parabolas cross 2.7 eV up, which is the classical barrier to capture without light. Any error in HSE06's gap passes into these energies. Stiff modes rule the phonons' mean energy, so the Huang–Rhys factor is a lower bound. This isn't the light of a transition within Fe's own d or f shells, which wasn't calculated. This hybrid's light, as it's calculated here, wasn't checked against measurement.", "At a charge of +6 at least one starting structure didn't settle, or moved atoms too far out for this cell, and is left out. Where Fe has a partly filled d or f shell, its levels are less sure, since its starting structures and spins come mostly from semilocal functionals, and a hybrid too can misplace such a shell.", "HSE06 often makes so wide a gap too narrow, by a few tenths of an eV or, in the widest, by over 2 eV, so levels may lie further from one edge or both than is given, and one just inside the true gap may be missed.", "At a charge of +3 it has in effect taken one Mg's site in the first supercell, so the atom without a site is the host's."], "on DD-RSH-CAM": ["Our DFT code then relaxed the perfect cell and 15 of the defect's structures in DD-RSH-CAM, on the same lattice. The perfect cell's atoms moved by up to 0.01 Å, which gained 0.05 eV, and the defect's structures were given the same moves beforehand. The valence-band top and the gap of 9.24 eV are DD-RSH-CAM's by our DFT code for the crystal's own cell, whose atoms were relaxed likewise, but on a k-mesh and with its symmetry kept. That narrowed the gap by 0.02 eV. DD-RSH-CAM's share of exact exchange falls from 100% at short range to 34% at long range, which is the inverse of the crystal's electronic permittivity, and is half way between at 0.3 Å.", "At each structure's end our DFT code searched for a lower electronic state, with the net spin free. The atoms were held in that search, so it can miss a state that is lower only once they have moved. At a charge of +4 the state that counts is that search's, with four unpaired electrons, and lies 1.22 eV below the state with two unpaired electrons from which the search began, which is part of its gain on relaxing. At a charge of −1 the state that counts is that search's, with three unpaired electrons, and lies 0.71 eV below the state with one unpaired electron from which the search began, which is part of its gain on relaxing. At a charge of −2 the state that counts is that search's, with two unpaired electrons, and lies 1.39 eV below the state with no net spin from which the search began, which is part of its gain on relaxing.", "At a charge of +4 the defect was also relaxed from the structure and spin that it has in HSE06, which gave no clearly lower state that it holds tightly. At a charge of 0 the defect was also relaxed from the structure and spin that it has in HSE06, which gave no clearly lower state that it holds tightly. At a charge of −1 the defect was also relaxed from the structure and spin that it has in HSE06, which gave no clearly lower state that it holds tightly. Last, this hybrid relaxed the defect straight from each supplied structure. At +4 that gave the state that counts, whose gain on relaxing is from there. At +3 that gave no clearly lower state that is counted.", "With r²SCAN, VASP also relaxed the states that are stable or nearly so in a larger supercell, of 182 atoms whose images lie 12.8 Å apart, and corrected them likewise. That changed their energies by +0.38 eV at +5, −0.32 eV at +4, +0.14 eV at +3, +0.10 eV at +2, +0.02 eV at +1, +0.01 eV at 0 and −0.07 eV at −1. DD-RSH-CAM wasn't run in that cell, and its energies at those charges are given the same changes. A still larger cell might move a level by up to as much again, either way. Any other charge takes the change of the nearest one that was repeated.", "As the Fermi level rises through the gap, the defect's charge goes from +4 to +3, then +2, then +1, then −1, then −2. (+4/+3) lies 0.80 eV above the valence-band top and 8.43 eV below the conduction-band bottom. (+3/+2) lies 3.78 eV above the valence-band top and 5.46 eV below the conduction-band bottom. (+2/+1) lies 7.17 eV above the valence-band top and 2.07 eV below the conduction-band bottom. (+1/−1) lies 8.52 eV above the valence-band top and 0.71 eV below the conduction-band bottom. It takes more than one electron at once (negative U), and there the charge 0 lies 0.30 eV higher. (−1/−2) lies 9.02 eV above the valence-band top and 0.21 eV below the conduction-band bottom.", "Counting from the valence-band top, the study from r²SCAN's energies, in HSE06's gap of 7.2 eV, has (+4/+3) at 0.85 eV; (+3/+2) at 2.45 eV; (+2/+1) at 4.77 eV; (+1/0) at 6.23 eV; (0/−1) at 6.70 eV. That puts (+4/+3) 6.34 eV, (+3/+2) 4.73 eV, (+2/+1) 2.41 eV, (+1/0) 0.96 eV and (0/−1) 0.49 eV below HSE06's conduction-band bottom.", "At a charge of +2, with four unpaired electrons and 91% of the atoms' spin on one Fe, it has 5 O at 1.91 to 2.20 Å, and one Mg atom has moved 1.4 Å away from it. At a charge of +3, with five unpaired electrons and 88% of the atoms' spin on one Fe, it has 6 O at 1.93 to 2.16 Å, and 2 Mg atoms have moved 1.3 Å away from it. At a charge of +1, with three unpaired electrons and 93% of the atoms' spin on one Fe, it has 5 O at 1.97 to 2.30 Å and 2 Mg at 2.31 to 2.34 Å, and one Mg atom has moved 1.3 Å away from it. At a charge of +4, with four unpaired electrons and 79% of the atoms' spin on one Fe, it has 6 O at 1.89 to 2.10 Å, and one Al atom has moved 4.6 Å away from it. At a charge of −1, with three unpaired electrons and 92% of the atoms' spin on one Fe, it has 4 O at 2.09 to 2.27 Å, 2 Al at 2.24 to 2.45 Å and 1 Mg at 2.32 Å, and 2 O atoms have moved 0.7 to 0.8 Å away from it.", "The defect's own relaxation in DD-RSH-CAM gained 1.15 eV at +5, 1.32 eV at +4, 0.08 eV at +3, 0.04 eV at +2, 0.02 eV at +1, 0.24 eV at 0, 0.92 eV at −1 and 1.90 eV at −2.", "At a charge of +3 the defect can capture an electron from the conduction-band bottom, which frees 5.46 eV. The atoms then move, by 6.7 amu^½ Å in mass-weighted distance, and give 1.51 eV to phonons, so the emission peaks at 3.94 eV. Of that relaxation, 0.20 eV is the correction for the cell's size, mostly for the ions' polarisation beyond it. The motion and its forces are only those within the cell. Any error in DD-RSH-CAM's gap passes into these energies. So this capture's relaxation probably includes a step from one well to another, which one pair of parabolas doesn't describe, and no phonon energy, Huang–Rhys factor, barrier or width is given. This isn't the light of a transition within Fe's own d or f shells, which wasn't calculated. This hybrid's light, as it's calculated here, wasn't checked against measurement.", "At a charge of +6 at least one starting structure didn't settle, or moved atoms too far out for this cell, and is left out. Where Fe has a partly filled d or f shell, its levels are less sure, since its starting structures and spins come mostly from semilocal functionals, and a hybrid too can misplace such a shell. That near the conduction-band bottom, and at so high a charge, (−1/−2) may not lie in the gap at all, given the error of the correction for the cell's size.", "In our tests on oxides of Zn, Cd or main-group metals, DD-RSH-CAM's gap was usually wider than the measured one, in nine of them by 0.7 eV on average. So this gap may be too wide, and levels may lie nearer one edge or both than is given.", "The search can miss holes that are trapped on separate anions, and the hybrid was given a further start for them only where its notes say so, on one choice of atoms. So a state with several holes may lie lower than any here, by some tenths of an eV or more, which would move or add levels on the valence band's side."]}, "run_times": ["HSE06 single point, with a search for lower states, in our DFT code, 2 runs (84 to 85 atoms): 163 to 361 s each on 8 vCPUs (AMD EPYC).", "HSE06 relaxation, with a search for lower states, in our DFT code, 15 runs (84 to 85 atoms): 75 to 7,310 s each on 8 vCPUs (AMD EPYC, Intel Xeon).", "HSE06 band edges of the host in our DFT code (14 atoms): 12 s on 16 vCPUs (AMD EPYC).", "HSE06 relaxation of the host's own cell in our DFT code (14 atoms): 20 s on 8 vCPUs (AMD EPYC).", "HSE06 band edges of the host in our DFT code (14 atoms): 80 s on 8 vCPUs (Intel Xeon).", "DD-RSH-CAM single point, with a search for lower states, in our DFT code, 2 runs (84 to 85 atoms): 335 to 2,239 s each on 8 vCPUs (AMD EPYC, Intel Xeon).", "DD-RSH-CAM relaxation, with a search for lower states, in our DFT code, 15 runs (84 to 85 atoms): 305 to 13,146 s each on 8 vCPUs (AMD EPYC, Intel Xeon).", "DD-RSH-CAM band edges of the host in our DFT code (14 atoms): 18 s on 16 vCPUs (AMD EPYC).", "DD-RSH-CAM relaxation of the host's own cell in our DFT code (14 atoms): 108 s on 8 vCPUs (Intel Xeon).", "DD-RSH-CAM band edges of the host in our DFT code (14 atoms): 52 s on 8 vCPUs (AMD EPYC).", "HSE06 relaxation, with a search for lower states, in our DFT code, 2 runs (85 atoms): 19 to 40 s each on one H100.", "DD-RSH-CAM relaxation, with a search for lower states, in our DFT code, 2 runs (85 atoms): 32 to 128 s each on one H100.", "HSE06 single point of a reference in our DFT code (1 atoms): 72 s on 8 vCPUs (AMD EPYC).", "r²SCAN single point, with a search for lower states, in our DFT code, 7 runs (84 to 85 atoms): 34 to 242 s each on 8 vCPUs (AMD EPYC, Intel Xeon).", "r²SCAN single point of a reference in our DFT code (1 atoms): 8 s on 8 vCPUs (AMD EPYC)."]}